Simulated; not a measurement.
{"formula": "Na2BeSi2O6", "space_group": "Fdd2", "property": "spin–orbit splittings at the band edges", "method": {"name": "r²SCAN with spin–orbit coupling", "program": "dft", "known_error": "In our tests on 11 semiconductors with no atom heavier than tellurium, r²SCAN's split-off energies were typically 5% under the measured ones (in Carrier and Wei, arXiv:cond-mat/0403409), while its gaps are usually too narrow, and its spin splittings have had only one test against measurement (Sakano et al., arXiv:1205.3005)."}, "notes": ["The bands, and so the gap, were made self-consistent with spin–orbit coupling, with no atom moved.", "Coordinates of k are in the reciprocal axes of the conventional cell.", "The remaining notes are on the crystal's structure and ground state.", "The gap in r²SCAN is typically 20 to 30% too narrow, by our tests."], "values": {"r²SCAN_gap_without_the_coupling_eV": 5.59, "r²SCAN_gap_with_the_coupling_eV": 5.59, "valence_top_at": "near k = (0.33, 0, 0)", "conduction_bottom_at": "Γ", "valence_spin_splitting_meV": 0, "conduction_spin_splitting_meV": 0, "conduction_spin_splitting_coefficient_α_eV_Å": "under 0.05"}, "structure": {"cell": {"a": 6.862, "b": 21.077, "c": 21.066}, "sites": [["Na", "8a", 0, 0, 0], ["Na", "8a", 0, 0, 0.3711], ["Na", "16b", 0.0057, 0.1736, 0.89], ["Na", "16b", 0.0103, 0.158, 0.5247], ["Be", "8a", 0, 0, 0.2252], ["Be", "16b", 0.0153, 0.1681, 0.685], ["Si", "8a", 0, 0, 0.5191], ["Si", "8a", 0, 0, 0.8593], ["Si", "16b", 0.0059, 0.1839, 0.3717], ["Si", "16b", 0.0114, 0.1498, 0.035], ["O", "16b", 0.0447, 0.4011, 0.5923], ["O", "16b", 0.0478, 0.4386, 0.3128], ["O", "16b", 0.0497, 0.4377, 0.9788], ["O", "16b", 0.0597, 0.2635, 0.8164], ["O", "16b", 0.061, 0.2677, 0.1496], ["O", "16b", 0.0676, 0.2236, 0.4332], ["O", "16b", 0.0784, 0.0552, 0.273], ["O", "16b", 0.0812, 0.1157, 0.6307], ["O", "16b", 0.0817, 0.1098, 0.9749]], "relaxed_in": "r²SCAN", "starting_structure": "a measured one from the Crystallography Open Database"}, "ground_state": {"method": "r²SCAN", "program": "dft", "energy_above_hull_meV_per_atom": 0, "magnetic_order": "none"}, "notes_on_the_results": {"notes": ["Without the coupling, neither edge is a threefold level that lies clear of the other bands, so no split-off energy is given.", "Spins at the valence edge: the band's two branches lie within 1 meV of each other. The edge is a valley away from the k-points at which time reversal makes them meet, so it has no linear coefficient.", "Spins at the conduction edge: the band's two branches lie within 1 meV of each other. Near Γ they have no splitting that is linear in k, or one with a coefficient under 0.05 eV Å."]}, "run_times": {"this_property": ["r²SCAN+SOC single point with band energies (66 atoms, 24 k-points, with a search for the band edges over many further k-points): 4.8 min on 16 vCPUs (AMD EPYC)."]}}